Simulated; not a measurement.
{"formula": "CaSiF6", "space_group": "Fm-3m", "property": "spin–orbit splittings at the band edges", "method": {"name": "r²SCAN with spin–orbit coupling", "program": "dft", "known_error": "In our tests on 11 semiconductors with no atom heavier than tellurium, r²SCAN's split-off energies were typically 5% under the measured ones (in Carrier and Wei, arXiv:cond-mat/0403409), while its gaps are usually too narrow, and its spin splittings have had only one test against measurement (Sakano et al., arXiv:1205.3005)."}, "notes": ["The bands, and so the gap, were made self-consistent with spin–orbit coupling, with no atom moved.", "The crystal has an inversion, which with time reversal keeps every level twofold, so no band's spins are split.", "The remaining notes are on the crystal's structure and ground state.", "The gap of a halide in r²SCAN is typically 25 to 35% too narrow, by our tests."], "structure": {"cell": {"a": 7.866}, "sites": [["Ca", "4a", 0, 0, 0], ["Si", "4b", 0.5, 0.5, 0.5], ["F", "24e", 0.2851, 0, 0]], "relaxed_in": "r²SCAN", "starting_structure": "a calculated one, made by putting other elements into a structure from the Materials Project or the Crystallography Open Database and relaxing it with the learned potential PET-OMat"}, "values": {"r²SCAN_gap_without_the_coupling_eV": 8.33, "r²SCAN_gap_with_the_coupling_eV": 8.32, "valence_top_at": "Γ", "conduction_bottom_at": "Γ", "valence_split_off_energy_eV": 0.034, "valence_spin_splitting_meV": 0, "valence_spin_splitting_coefficient_α_eV_Å": 0, "conduction_spin_splitting_meV": 0, "conduction_spin_splitting_coefficient_α_eV_Å": 0}, "ground_state": {"method": "r²SCAN", "program": "dft", "energy_above_hull_meV_per_atom": 0, "magnetic_order": "none"}, "notes_on_the_results": {"notes": ["Without the coupling, the valence edge at Γ is a threefold level. With it, the edge there is fourfold, counting spins, and a twofold level lies 34 meV lower, which is the split-off energy.", "Without the coupling, the conduction edge isn't a threefold level that lies clear of the other bands, so it gets no split-off energy."]}, "run_times": {"this_property": ["r²SCAN+SOC single point with band energies (8 atoms, 4×4×4 k-mesh, with a search for the band edges over many further k-points): 6 s on 16 vCPUs (AMD EPYC)."]}}